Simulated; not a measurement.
{"formula": "Li2YbGeO2S2", "space_group": "C2", "property": "spin–orbit splittings at the band edges", "method": {"name": "r²SCAN with spin–orbit coupling", "program": "dft", "known_error": "In our tests on 11 semiconductors with no atom heavier than tellurium, r²SCAN's split-off energies were typically 5% under the measured ones (in Carrier and Wei, arXiv:cond-mat/0403409), while its gaps are usually too narrow, and its spin splittings have had only one test against measurement (Sakano et al., arXiv:1205.3005)."}, "notes": ["The bands, and so the gap, were made self-consistent with spin–orbit coupling, with no atom moved.", "Coordinates of k are in the reciprocal axes of the conventional cell.", "The remaining notes are on the crystal's structure and ground state.", "r²SCAN binds trivalent Yb too weakly, by about 0.6 eV for each Yb atom beyond its usual error, and divalent YbCl₂ by 0.4, in our tests against measurement.", "r²SCAN puts ytterbium's filled 4f states too high, so the real gap may be much wider than r²SCAN's.", "The ground state's two gaps alone don't show whether spin–orbit coupling has inverted the bands.", "With spin–orbit coupling a gap in r²SCAN is usually too narrow, unless the bands are inverted, so it needn't be nearer the real one than the gap without."], "caution": "Some of these results are doubtful; see the notes after them.", "structure": {"cell": {"a": 9.262, "b": 5.567, "c": 5.669, "beta": 121.02}, "sites": [["Li", "4c", 0.2457, 0, 0.669], ["Yb", "2a", 0, 0.0643, 0], ["Ge", "2b", 0, 0.4458, 0.5], ["O", "4c", 0.1263, 0.2648, 0.4194], ["S", "4c", 0.148, 0.6872, 0.8578]], "relaxed_in": "r²SCAN", "starting_structure": "a calculated one from the Open Quantum Materials Database"}, "values": {"r²SCAN_gap_without_the_coupling_eV": 0.46, "r²SCAN_gap_with_the_coupling_eV": 0.12, "valence_top_at": "near k = (0.17, 0.33, 0.25)", "conduction_bottom_at": "Γ", "valence_spin_splitting_meV": 14, "conduction_spin_splitting_meV": 0, "conduction_spin_splitting_coefficient_α_eV_Å": 0.13}, "ground_state": {"method": "r²SCAN", "program": "dft", "energy_above_hull_meV_per_atom": 117, "magnetic_order": "none"}, "notes_on_the_results": {"notes": ["r²SCAN's gap with the coupling, 0.12 eV, is well under HSE06's, 2.30, which can make the spin splittings many times too large.", "Without the coupling, neither edge is a threefold level that lies clear of the other bands, so no split-off energy is given.", "Spins at the valence edge: the band's two branches lie 14 meV apart. The edge is a valley away from the k-points at which time reversal makes them meet, so it has no linear coefficient.", "Spins at the conduction edge: the band's two branches lie within 1 meV of each other. Near Γ they part by 2αk, with a linear coefficient α of 0.13 eV Å roughly along [1 0 3] and under 0.05 across it. The spins mix Rashba's pattern with a radial one. Their component along any one axis makes up at most 87% of their squared length, with each direction of k weighted by its splitting squared. Rashba's pattern makes up 63% of the spins' squared length, with the same weights."]}, "run_times": {"this_property": ["r²SCAN+SOC single point with band energies (8 atoms, 5×5×5 k-mesh, with a search for the band edges over many further k-points): 8 s on 16 vCPUs (AMD EPYC)."]}}